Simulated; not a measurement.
{"formula": "CaSc2SiN4", "space_group": "Cmcm", "property": "Bader charges", "method": {"name": "r²SCAN, with Bader's analysis of the density", "program": "our DFT code", "known_error": "In our tests on over 100 crystals, our DFT code's and VASP's mean charges of an element differed by 0.01 e in the median, and by about 0.3 e at most, in perchlorates, where our DFT code's match a calculation with all the electrons."}, "notes": ["Sites are numbered by element in the order of the structure's list, and are given only where an element's atoms differ by 0.05 e or more.", "A Bader charge is not an oxidation state: in a salt it's usually smaller, and in an alloy it also counts how the atoms share the space.", "Our own script averages the atoms' charges, and gives any maximum of the density on a bond between two like atoms of a non-metal or metalloid to those atoms.", "The remaining notes are on the crystal's structure and ground state.", "The gap in r²SCAN is typically 20 to 30% too narrow, by our tests."], "values": {"mean_charges_e": {"Ca": 1.51, "Sc": 1.91, "Si": 3.1, "N": -2.1}, "charges_of_unlike_sites_e": {"N1": -1.85, "N2": -2.28, "N3": -2.14}, "mean_basin_volumes_Å3": {"Ca": 12.1, "Sc": 8.7, "Si": 3.4, "N": 15.4}}, "structure": {"cell": {"a": 3.125, "b": 11.001, "c": 11.002}, "sites": [["Ca", "4c", 0, 0.0988, 0.25], ["Sc", "8f", 0, 0.3694, 0.0365], ["Si", "4c", 0, 0.8279, 0.25], ["N", "4a", 0, 0, 0], ["N", "4c", 0, 0.4155, 0.25], ["N", "8f", 0, 0.2588, 0.6219]], "relaxed_in": "r²SCAN", "starting_structure": "a calculated one from the Alexandria database"}, "ground_state": {"method": "r²SCAN", "program": "our DFT code", "energy_above_hull_meV_per_atom": 96, "magnetic_order": "none"}, "run_times": {"this_property": ["Our DFT code, r²SCAN single point with Bader charges (16 atoms, 192 k-points): 30 s on 4 vCPUs (AMD EPYC)."]}}